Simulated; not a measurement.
{"formula": "Y4IrTe2Se", "space_group": "P2/m", "property": "plasma frequency and Fermi velocity", "method": {"name": "r²SCAN+rVV10", "program": "The DFT code and BoltzTraP2 26.3.1", "known_error": "In our tests on 28 metals, its plasma frequencies missed the measured ones by 13% in the median and were mostly too high, most of all in the magnets Fe and FeSn, at 1.7 and 2.6 times the measured."}, "notes": ["BoltzTraP2 interpolated the bands from 1029 irreducible k-points. The sums over the Fermi surface are at 300 K, without spin–orbit coupling. The plasma frequency is Drude's, unscreened. All electrons are taken to have one mean free path λ, which isn't calculated. Correlations that make electrons heavier are left out.", "These are the figures of the magnetic order that is given, and can change much with that order."], "caution": "The crystal's structure or ground state is in some doubt; see the notes after the results.", "structure": {"cell": {"a": 7.352, "b": 4.13, "c": 7.463, "beta": 108.59}, "sites": [["Y", "2m", 0.2426, 0, 0.782], ["Y", "2n", 0.2191, 0.5, 0.2082], ["Ir", "1a", 0, 0, 0], ["Te", "1f", 0, 0.5, 0.5], ["Te", "1g", 0.5, 0, 0.5], ["Se", "1e", 0.5, 0.5, 0]], "relaxed_in": "r²SCAN+rVV10", "starting_structure": "a calculated one from the Alexandria database"}, "values": {"plasma_frequency_eV": 2.12, "rms_fermi_velocity_1e5_m_per_s": 2.96, "resistivity_times_mean_free_path_1e-16_ohm_m2": 34.9, "lowest_plasma_frequency_eV": 1.29, "highest_plasma_frequency_eV": 2.5, "resistivity_times_mean_free_path_along_best_axis_1e-16_ohm_m2": 25.4, "resistivity_times_mean_free_path_along_worst_axis_1e-16_ohm_m2": 80.8}, "ground_state": {"method": "r²SCAN+rVV10", "program": "dft", "energy_above_hull_meV_per_atom": 30, "magnetic_order": "antiferromagnetic", "kind_of_order_is_decided_in_this_method": false}, "notes_on_the_results": {"notes": ["The plasma frequency is 2.50 eV along b, 2.35 at 9° from c and 1.29 at 9° from the normal to the bc plane, with a root mean square of 2.12. On their own k-mesh, these sums have 0.52 states per eV and atom at the Fermi level.", "The resistivity times λ is 25.4 × 10⁻¹⁶ Ω m² along b, 29.3 at 8° from c and 80.8 at 8° from the normal to the bc plane, with a harmonic mean of 34.9.", "The remaining notes are on the crystal's structure and ground state.", "The magnetic order is undecided, since the lowest states are too close to rank with confidence. Only some starts reach its moments, and DFT often gives such a metal moments that the real one lacks, so this one's may not be real."]}, "run_times": {"this_property": ["r²SCAN+rVV10 single point with band energies, 8 runs (16 atoms, 216 k-points, spin-polarised): from 57 s (bands at 60 k-points) to 1.9 min (bands at 514 k-points) on 16 vCPUs (AMD EPYC), summing to 12 min.", "BoltzTraP2, band interpolation and Boltzmann transport, 4 runs (16 atoms, 12 bands): from 2 s (60 irreducible k-points) to 5 s (1,029 irreducible k-points) on 4 vCPUs (AMD EPYC), summing to 13 s.", "Together these used 3.3 vCPU-hours."]}}